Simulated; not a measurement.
{"formula": "FrMnFeF6", "space_group": "Imma", "property": "refractive index and optical absorption", "method": {"name": "r²SCAN+U by independent particles, moved to HSE06's gap, without excitons, local fields, phonons or spin–orbit coupling", "program": "dft", "known_error": "We have no test on magnets, and in our tests on 54 other crystals with direct gaps over 1.2 eV, it missed the refractive index measured below the gap by 3% on average."}, "notes": ["The onsets share the error of HSE06's gap. In our tests on 44 magnetic insulators of 3d metals, HSE06 missed the measured gap, mostly an edge of absorption, by 0.7 eV on average, and was usually too wide.", "Coordinates of k are in the reciprocal axes of the conventional cell.", "The remaining notes are on the crystal's structure and ground state.", "Nearly all the compounds of Fr from which the hull is built are copies of like elements' compounds, so a missing competing phase is likelier than usual.", "In our tests on five chlorides and bromides, the gap in r²SCAN with a U was up to 1.5 eV too narrow. We have tested no fluoride, whose gap may be several eV too narrow.", "r²SCAN+U can choose the wrong magnetic order, or give one to a crystal that really has none."], "caution": "Some of these results are doubtful; see the notes after them.", "structure": {"cell": {"a": 7.544, "b": 7.519, "c": 10.63}, "sites": [["Fr", "4e", 0, 0.25, 0.6251], ["Mn", "4c", 0.25, 0.25, 0.25], ["Fe", "4a", 0, 0, 0], ["F", "4e", 0, 0.25, 0.3294], ["F", "4e", 0, 0.25, 0.9434], ["F", "16j", 0.1818, 0.0461, 0.1229]], "relaxed_in": "r²SCAN+U (U = 1.7 eV on Mn and 2.5 eV on Fe)", "starting_structure": "a guess, made by putting other elements into another crystal's structure, with its cell estimated from like compounds, by learned potentials and a fit to DFT's volumes"}, "values": {"refractive_index_at_long_wavelengths": 1.62, "electronic_permittivity": 2.62, "refractive_index_at_589_nm": 1.74, "refractive_index_at_589_nm_by_polarisation": {"along a": 1.73, "along b": 1.61, "along c": 1.87}, "birefringence_at_long_wavelengths": 0.068, "birefringence_at_589_nm": 0.255, "abbe_number": null, "onset_of_direct_absorption_at_1_per_μm_eV": 1.98, "onset_above_band_gap_eV": 0.16, "onset_of_direct_absorption_at_10_per_μm_eV": 2.89, "direct_absorption_at_589_nm_per_μm": 2.7, "efficiency_of_an_ideal_solar_cell_0.5_μm_thick_by_direct_absorption_percent": 21.7}, "ground_state": {"method": "r²SCAN+U", "program": "dft", "energy_above_hull_meV_per_atom": 0, "magnetic_order": "ferrimagnetic"}, "notes_on_the_results": {"notes": ["Every transition is moved up by 0.94 eV, which makes the least direct gap 1.82 eV, as in HSE06. That is also its band gap.", "The transition across r²SCAN+U's least direct gap, at the zone-boundary point k = (0, 0, 1), is weak: its Kane energy 2|p|²/m is 0.03 eV, as a mean over polarisations (0.00 along a, 0.10 along b and 0.00 along c). That is summed over the 2 transitions within about 0.03 eV of the lowest. No transition at that point up to 3.0 eV higher has a mean Kane energy of 1 eV.", "Some polarisation reaches 1 per μm at 1.85 eV, and at 2.04 eV all of them do, a spread of 0.19 eV. By axis, it is first reached at 2.00 eV along a, 1.85 eV along b and 2.04 eV along c.", "Up to 9 eV, the mean ε₂, smoothed by 0.1 eV, has 6 peaks, of which the lowest in energy and the most prominent are 1.1 at 2.8 eV, 1.1 at 4.1 eV, 0.85 at 6.4 eV and 0.69 at 7.6 eV.", "Light of 589 nm lies above the direct gap, so the index there is the real part of a complex one, which we haven't tested and which can change fast with the wavelength. The mean index rises by 0.1217 from 656 to 486 nm, for an Abbe number of 6.0, which doesn't count, since the crystal absorbs at or near those wavelengths.", "Sunlight (AM1.5G) offers 19.2 mA/cm² above the band gap of 1.82 eV, of which a film 500 nm thick on a mirror, with no reflection at its front, absorbs 15.6. With only the radiative loss of a perfect absorber with that gap, a film's efficiency would be 21.7%. That is as uncertain as the absorption near the edge.", "The shift exceeds the gap that it corrects, so the strength of the absorption near the edge is uncertain. Where that absorption is strong, the index is uncertain too, even at long wavelengths. In a magnet one shift for all transitions is crude, and those within an ion's own shell, which colour many such crystals, are missing."]}, "run_times": {"this_property": ["HSE06 single point with band energies (18 atoms, 3×3×3 k-mesh, bands at 5 k-points, spin-polarised): 33 s on 32 vCPUs (Intel Xeon).", "r²SCAN+U single point with independent-particle optics, 2 runs (18 atoms, 5×5×5 k-mesh, spin-polarised): 55 s (1 k-point for the optics, 45 empty bands) and 11 min (82 empty bands, k·p interpolation between the k-points) on 16 vCPUs (Intel Xeon).", "Together these used 3.5 vCPU-hours."]}}